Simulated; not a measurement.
{"formula": "NaCuMg2F8", "space_group": "Cmmm", "property": "effective masses", "method": {"name": "r²SCAN without spin–orbit coupling or phonons, as the bare bands' conductivity masses, averaged over each edge's carriers at 300 K", "program": "The DFT code and BoltzTraP2 26.3.1"}, "notes": ["A carrier's mass is the harmonic mean over directions.", "The distance to the next band is the least at one k-point, among the states within 0.1 eV of the edge.", "The masses are averaged over magnetic domains.", "The moments are held in their order, which a real crystal may have lost at 300 K. Another order, even of nearly the same energy, can halve or double a heavy mass.", "Values are capped at 50 mₑ. A heavier mass is only rough, and the interpolation's noise can make it far too light.", "The remaining notes are on the crystal's structure and ground state.", "r²SCAN can choose the wrong magnetic order, or give one to a crystal that really has none."], "caution": "Some of these results are doubtful; see the notes after them.", "structure": {"cell": {"a": 6.564, "b": 6.632, "c": 6.262}, "sites": [["Na", "2a", 0, 0, 0], ["Cu", "2d", 0, 0, 0.5], ["Mg", "4l", 0, 0.5, 0.2459], ["F", "4i", 0, 0.3184, 0], ["F", "4j", 0, 0.2932, 0.5], ["F", "8o", 0.2004, 0, 0.2861]], "relaxed_in": "r²SCAN", "starting_structure": "a calculated one from the Alexandria database"}, "values": {"electron_mass_mₑ": "over 50", "electron_masses_by_direction_mₑ": {"along b": "over 50", "along a": "over 50", "along c": "over 50"}, "electron_density_of_states_mass_mₑ": 25, "effective_density_of_conduction_states_at_300_K_per_cm3": 3.2e+21, "distance_to_the_next_conduction_band_of_its_spin_eV": 0.35, "hole_mass_mₑ": 9.4, "hole_masses_by_direction_mₑ": {"along b": 3.5, "along a": 45, "along c": "over 50"}, "hole_density_of_states_mass_mₑ": 13, "effective_density_of_valence_states_at_300_K_per_cm3": 1.1e+21, "distance_to_the_next_valence_band_of_its_spin_eV": 0.0}, "ground_state": {"method": "r²SCAN", "program": "dft", "energy_above_hull_meV_per_atom": 37, "magnetic_order": "antiferromagnetic"}, "notes_on_the_results": {"notes": ["Electrons: 120 mₑ along b, 220 along a and 230 along c, with a harmonic mean of 170. Their density-of-states mass, with all bands and valleys, is 25.2 mₑ. At the edge's own wavevector, the next band of its spin lies 0.43 eV higher. Among the states within 0.1 eV of the edge, that vertical distance falls to about 0.35 eV.", "Holes: 3.55 mₑ along b, 44.8 along a and 75 along c, with a harmonic mean of 9.44. Their density-of-states mass, with all bands and valleys, is 12.5 mₑ. At the edge's own wavevector, the next band of its spin lies 0.13 eV lower. Among the states within 0.1 eV of the edge, that vertical distance falls to zero.", "The gap of these bands, 1.68 eV, is well under HSE06's, 3.38, but HSE06 can overstate the gaps of such compounds, so either may be the nearer.", "The magnetic cell is twice as large as the crystal's primitive cell. That folds the bands, so the next band can be the same one, brought from another wavevector.", "The remaining notes are on the crystal's structure and ground state.", "Without a U, the gap in r²SCAN of a compound with moments on an open d shell can be several times too narrow."], "on_the_method": {"known_error": "We have no test on magnets or on bands as narrow as its electrons' and holes', whose masses depend strongly on the functional, and whose real carriers often hop as small polarons."}}, "run_times": {"this_property": ["r²SCAN single point with band energies, 5 runs (24 atoms, 128 k-points, spin-polarised): from 27 s (bands at 66 k-points) to 2.0 min (bands at 320 k-points) on 16 vCPUs, summing to 5.9 min.", "BoltzTraP2, band interpolation and Boltzmann transport (24 atoms, 18 bands, 448 irreducible k-points): 10 s on 4 vCPUs (AMD EPYC).", "Together these used 95 vCPU-minutes."]}}